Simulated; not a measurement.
{"formula": "Mg3Rh2Ga3", "space_group": "Cmcm", "property": "Bader charges", "method": {"name": "r²SCAN, with Bader's analysis of the density", "program": "our DFT code", "known_error": "In our tests on over 100 crystals, our DFT code's and VASP's mean charges of an element differed by 0.01 e in the median, and by about 0.3 e at most, in perchlorates, where our DFT code's match a calculation with all the electrons."}, "notes": ["Sites are numbered by element in the order of the structure's list, and are given only where an element's atoms differ by 0.05 e or more.", "A Bader charge is not an oxidation state: in a salt it's usually smaller, and in an alloy it also counts how the atoms share the space.", "Our own script averages the atoms' charges, and gives any maximum of the density on a bond between two like atoms of a non-metal or metalloid to those atoms.", "Electrons between the atoms, as in an electride, count as an atom's unless the density has a maximum there."], "structure": {"cell": {"a": 3.155, "b": 10.185, "c": 16.414}, "sites": [["Mg", "4c", 0, 0.1423, 0.25], ["Mg", "8f", 0, 0.4632, 0.1173], ["Rh", "8f", 0, 0.2601, 0.6212], ["Ga", "4c", 0, 0.8692, 0.25], ["Ga", "8f", 0, 0.1391, 0.0187]], "relaxed_in": "r²SCAN", "starting_structure": "a calculated one from the Alexandria database"}, "values": {"mean_charges_e": {"Mg": 1.56, "Rh": -1.69, "Ga": -0.43}, "charges_of_unlike_sites_e": {"Ga1": -1.0, "Ga2": -0.14}, "mean_basin_volumes_Å3": {"Mg": 6.2, "Rh": 26.0, "Ga": 20.4}}, "ground_state": {"method": "r²SCAN", "program": "our DFT code", "energy_above_hull_meV_per_atom": 65, "magnetic_order": "none"}, "run_times": {"this_property": ["Our DFT code, r²SCAN single point with Bader charges (16 atoms, 441 k-points): 23 s on 16 vCPUs (Intel Xeon)."]}}